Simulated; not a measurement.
{"formula": "Mg14ZnNiO16", "space_group": "Pmmm", "property": "infrared spectrum", "method": {"name": "r²SCAN+U (U = 2.4 eV on Ni), from the harmonic vibrations at Γ and the Born charges, with those charges from Berry phases, and with the electronic permittivity in HSE06", "program": "dft", "known_error": "In our tests of r²SCAN on 200 measured infrared and Raman lines of 41 crystals, half of the frequencies were within 1.6% and nine in ten within 7%, soft ones worst, but no intensity was compared with a measurement; none of those tests was on a magnet."}, "notes": ["By symmetry, the optical modes are 12Ag + 6B1g + 6B2g + 12B3g, seen in Raman spectra alone; 19B1u + 19B2u + 17B3u, seen in infrared spectra alone; and 2Au, seen in neither.", "Only a few kinds of bond are examined in naming a mode's motion, so it may also stretch others.", "The lines are at their harmonic, transverse frequencies. Stability away from Γ wasn't calculated. Intensities are areas, averaged over directions and for a mole of the formula as it's written. A relative one has the largest as 100, and is null where symmetry forbids the line. Brackets give the direction of the field that is absorbed. Only the main shares of the kinetic energy are given.", "The remaining notes are on the crystal's structure and ground state.", "In our tests on oxides of divalent Mn or Ni, the gap in r²SCAN with a U was mostly too narrow, by up to 1.8 eV.", "r²SCAN+U can choose the wrong magnetic order, or give one to a crystal that really has none."], "caution": "Some of these results are doubtful; see the notes after them.", "structure": {"cell": {"a": 4.207, "b": 8.412, "c": 8.417}, "sites": [["Mg", "1a", 0, 0, 0], ["Mg", "1c", 0, 0, 0.5], ["Mg", "2o", 0.5, 0.2503, 0], ["Mg", "2p", 0.5, 0.2512, 0.5], ["Mg", "2s", 0.5, 0, 0.2501], ["Mg", "2t", 0.5, 0.5, 0.2511], ["Mg", "4u", 0, 0.2508, 0.2505], ["Zn", "1e", 0, 0.5, 0], ["Ni", "1g", 0, 0.5, 0.5], ["O", "1b", 0.5, 0, 0], ["O", "1d", 0.5, 0, 0.5], ["O", "1f", 0.5, 0.5, 0], ["O", "1h", 0.5, 0.5, 0.5], ["O", "2m", 0, 0.2473, 0], ["O", "2n", 0, 0.2487, 0.5], ["O", "2q", 0, 0, 0.2503], ["O", "2r", 0, 0.5, 0.2519], ["O", "4v", 0.5, 0.2508, 0.25]], "relaxed_in": "r²SCAN+U (U = 2.4 eV on Ni)", "starting_structure": "a calculated one from the Materials Project"}, "values": {"infrared_active_lines": 55, "strongest_line_cm-1": 393, "its_intensity_km_per_mol": 5250, "total_intensity_km_per_mol": 19076, "highest_polar_longitudinal_frequency_cm-1": 709, "lines": [{"frequency_cm-1": 159, "symmetry": "B3u (∥ a)", "relative_intensity": 0, "raman_active": false, "kinetic_energy": "Zn 75%"}, {"frequency_cm-1": 165, "symmetry": "B2u (∥ b)", "relative_intensity": 0, "raman_active": false, "kinetic_energy": "Zn 64%, Ni 17%"}, {"frequency_cm-1": 170, "symmetry": "B1u (∥ c)", "relative_intensity": 0, "raman_active": false, "kinetic_energy": "Zn 63%, Mg 20%"}, {"frequency_cm-1": 185, "symmetry": "B3u (∥ a)", "relative_intensity": 0, "raman_active": false, "kinetic_energy": "Ni 58%, Mg 24%, O 17%"}, {"frequency_cm-1": 212, "symmetry": "B1u (∥ c)", "relative_intensity": 0, "raman_active": false, "kinetic_energy": "Ni 52%, Mg 21%, Zn 17%"}, {"frequency_cm-1": 214, "symmetry": "B2g", "relative_intensity": null, "raman_active": true, "kinetic_energy": "Mg 72%, O 28%"}, {"frequency_cm-1": 214, "symmetry": "B3g", "relative_intensity": null, "raman_active": true, "kinetic_energy": "Mg 72%, O 28%"}, {"frequency_cm-1": 214, "symmetry": "B2u (∥ b)", "relative_intensity": 0, "raman_active": false, "kinetic_energy": "Ni 46%, Mg 22%, Zn 18%"}, {"frequency_cm-1": 215, "symmetry": "B1g", "relative_intensity": null, "raman_active": true, "kinetic_energy": "Mg 72%, O 28%"}, {"frequency_cm-1": 215, "symmetry": "B3g", "relative_intensity": null, "raman_active": true, "kinetic_energy": "Mg 72%, O 28%"}, {"frequency_cm-1": 245, "symmetry": "B2u (∥ b)", "relative_intensity": 0, "raman_active": false, "kinetic_energy": "Mg 69%, O 16%, Ni 15%"}, {"frequency_cm-1": 253, "symmetry": "B3u (∥ a)", "relative_intensity": 0, "raman_active": false, "kinetic_energy": "Mg 67%, O 23%"}, {"frequency_cm-1": 259, "symmetry": "B1u (∥ c)", "relative_intensity": 0, "raman_active": false, "kinetic_energy": "Mg 65%, O 18%"}, {"frequency_cm-1": 263, "symmetry": "Ag", "relative_intensity": null, "raman_active": true, "kinetic_energy": "Mg 92%"}, {"frequency_cm-1": 264, "symmetry": "B3u (∥ a)", "relative_intensity": 0, "raman_active": false, "kinetic_energy": "Mg 63%, Ni 19%, O 17%"}, {"frequency_cm-1": 267, "symmetry": "B3g", "relative_intensity": null, "raman_active": true, "kinetic_energy": "Mg 92%"}, {"frequency_cm-1": 287, "symmetry": "B2u (∥ b)", "relative_intensity": 0, "raman_active": false, "kinetic_energy": "Mg 83%, O 17%"}, {"frequency_cm-1": 287, "symmetry": "B1u (∥ c)", "relative_intensity": 0, "raman_active": false, "kinetic_energy": "Mg 84%, O 16%"}, {"frequency_cm-1": 287, "symmetry": "B3u (∥ a)", "relative_intensity": 0, "raman_active": false, "kinetic_energy": "Mg 84%, O 16%"}, {"frequency_cm-1": 295, "symmetry": "B1u (∥ c)", "relative_intensity": 0, "raman_active": false, "kinetic_energy": "Mg 76%"}, {"frequency_cm-1": 313, "symmetry": "B2u (∥ b)", "relative_intensity": 3, "raman_active": false, "kinetic_energy": "Mg 72%, O 25%"}, {"frequency_cm-1": 316, "symmetry": "B1g", "relative_intensity": null, "raman_active": true, "kinetic_energy": "Mg 88%"}, {"frequency_cm-1": 317, "symmetry": "B2g", "relative_intensity": null, "raman_active": true, "kinetic_energy": "Mg 88%"}, {"frequency_cm-1": 323, "symmetry": "Ag", "relative_intensity": null, "raman_active": true, "kinetic_energy": "Mg 70%, O 30%"}, {"frequency_cm-1": 325, "symmetry": "Au", "relative_intensity": null, "raman_active": false, "kinetic_energy": "Mg 91%"}, {"frequency_cm-1": 327, "symmetry": "Ag", "relative_intensity": null, "raman_active": true, "kinetic_energy": "Mg 72%, O 28%"}, {"frequency_cm-1": 330, "symmetry": "B2u (∥ b)", "relative_intensity": 0, "raman_active": false, "kinetic_energy": "Mg 65%, O 26%"}, {"frequency_cm-1": 334, "symmetry": "B1u (∥ c)", "relative_intensity": 2, "raman_active": false, "kinetic_energy": "Mg 78%, O 22%"}, {"frequency_cm-1": 337, "symmetry": "B2u (∥ b)", "relative_intensity": 0, "raman_active": false, "kinetic_energy": "Mg 85%"}, {"frequency_cm-1": 341, "symmetry": "Ag", "relative_intensity": null, "raman_active": true, "kinetic_energy": "Mg 94%"}, {"frequency_cm-1": 344, "symmetry": "Ag", "relative_intensity": null, "raman_active": true, "kinetic_energy": "Mg 100%"}, {"frequency_cm-1": 344, "symmetry": "B3u (∥ a)", "relative_intensity": 4, "raman_active": false, "kinetic_energy": "Mg 79%"}, {"frequency_cm-1": 345, "symmetry": "B1u (∥ c)", "relative_intensity": 3, "raman_active": false, "kinetic_energy": "Mg 80%"}, {"frequency_cm-1": 361, "symmetry": "B3u (∥ a)", "relative_intensity": 0, "raman_active": false, "kinetic_energy": "Mg 92%"}, {"frequency_cm-1": 363, "symmetry": "Ag", "relative_intensity": null, "raman_active": true, "kinetic_energy": "O 86%"}, {"frequency_cm-1": 369, "symmetry": "B1u (∥ c)", "relative_intensity": 4, "raman_active": false, "kinetic_energy": "O 84%, Mg 16%", "motion": "stretches Mg–O"}, {"frequency_cm-1": 370, "symmetry": "B3g", "relative_intensity": null, "raman_active": true, "kinetic_energy": "O 70%, Mg 30%"}, {"frequency_cm-1": 376, "symmetry": "B2u (∥ b)", "relative_intensity": 3, "raman_active": false, "kinetic_energy": "O 78%, Mg 21%", "motion": "stretches Mg–O"}, {"frequency_cm-1": 376, "symmetry": "B3g", "relative_intensity": null, "raman_active": true, "kinetic_energy": "Mg 98%"}, {"frequency_cm-1": 377, "symmetry": "B1g", "relative_intensity": null, "raman_active": true, "kinetic_energy": "Mg 99%"}, {"frequency_cm-1": 377, "symmetry": "B2g", "relative_intensity": null, "raman_active": true, "kinetic_energy": "Mg 99%"}, {"frequency_cm-1": 379, "symmetry": "B3g", "relative_intensity": null, "raman_active": true, "kinetic_energy": "Mg 76%, O 24%"}, {"frequency_cm-1": 391, "symmetry": "B3u (∥ a)", "relative_intensity": 98, "raman_active": false, "kinetic_energy": "O 55%, Mg 44%", "motion": "stretches Mg–O"}, {"frequency_cm-1": 393, "symmetry": "B1u (∥ c)", "relative_intensity": 100, "raman_active": false, "kinetic_energy": "O 57%, Mg 41%", "motion": "stretches Mg–O"}, {"frequency_cm-1": 397, "symmetry": "B2u (∥ b)", "relative_intensity": 69, "raman_active": false, "kinetic_energy": "Mg 53%, O 46%", "motion": "stretches Mg–O"}, {"frequency_cm-1": 398, "symmetry": "B1u (∥ c)", "relative_intensity": 0, "raman_active": false, "kinetic_energy": "Mg 75%, O 23%"}, {"frequency_cm-1": 402, "symmetry": "B2u (∥ b)", "relative_intensity": 39, "raman_active": false, "kinetic_energy": "Mg 60%, O 39%", "motion": "stretches Mg–O"}, {"frequency_cm-1": 412, "symmetry": "B3u (∥ a)", "relative_intensity": 16, "raman_active": false, "kinetic_energy": "O 65%, Mg 35%", "motion": "stretches Mg–O"}, {"frequency_cm-1": 413, "symmetry": "B1u (∥ c)", "relative_intensity": 8, "raman_active": false, "kinetic_energy": "Mg 54%, O 44%", "motion": "stretches Mg–O"}, {"frequency_cm-1": 414, "symmetry": "B3g", "relative_intensity": null, "raman_active": true, "kinetic_energy": "Mg 64%, O 36%"}, {"frequency_cm-1": 414, "symmetry": "B3u (∥ a)", "relative_intensity": 0, "raman_active": false, "kinetic_energy": "O 54%, Mg 43%"}, {"frequency_cm-1": 416, "symmetry": "B2u (∥ b)", "relative_intensity": 4, "raman_active": false, "kinetic_energy": "Mg 95%"}, {"frequency_cm-1": 417, "symmetry": "Ag", "relative_intensity": null, "raman_active": true, "kinetic_energy": "Mg 75%, O 25%"}, {"frequency_cm-1": 419, "symmetry": "B2g", "relative_intensity": null, "raman_active": true, "kinetic_energy": "O 71%, Mg 29%", "motion": "stretches Mg–O"}, {"frequency_cm-1": 420, "symmetry": "B3g", "relative_intensity": null, "raman_active": true, "kinetic_energy": "O 67%, Mg 33%", "motion": "stretches Mg–O"}, {"frequency_cm-1": 420, "symmetry": "B1g", "relative_intensity": null, "raman_active": true, "kinetic_energy": "O 72%, Mg 28%", "motion": "stretches Mg–O"}, {"frequency_cm-1": 420, "symmetry": "B1u (∥ c)", "relative_intensity": 0, "raman_active": false, "kinetic_energy": "Mg 66%, O 34%", "motion": "stretches Mg–O"}, {"frequency_cm-1": 421, "symmetry": "B3u (∥ a)", "relative_intensity": 0, "raman_active": false, "kinetic_energy": "Mg 66%, O 34%", "motion": "stretches Mg–O"}, {"frequency_cm-1": 422, "symmetry": "B3g", "relative_intensity": null, "raman_active": true, "kinetic_energy": "O 70%, Mg 30%", "motion": "stretches Mg–O"}, {"frequency_cm-1": 423, "symmetry": "B2u (∥ b)", "relative_intensity": 1, "raman_active": false, "kinetic_energy": "O 63%, Mg 36%", "motion": "stretches Mg–O"}, {"frequency_cm-1": 436, "symmetry": "B1u (∥ c)", "relative_intensity": 0, "raman_active": false, "kinetic_energy": "O 94%", "motion": "stretches Mg–O"}, {"frequency_cm-1": 441, "symmetry": "B2u (∥ b)", "relative_intensity": 0, "raman_active": false, "kinetic_energy": "O 96%", "motion": "stretches Mg–O"}, {"frequency_cm-1": 443, "symmetry": "B3u (∥ a)", "relative_intensity": 0, "raman_active": false, "kinetic_energy": "O 85%", "motion": "stretches Mg–O"}, {"frequency_cm-1": 443, "symmetry": "B1u (∥ c)", "relative_intensity": 0, "raman_active": false, "kinetic_energy": "O 86%", "motion": "stretches Mg–O"}, {"frequency_cm-1": 447, "symmetry": "B2u (∥ b)", "relative_intensity": 0, "raman_active": false, "kinetic_energy": "O 84%", "motion": "stretches Mg–O"}, {"frequency_cm-1": 447, "symmetry": "B3u (∥ a)", "relative_intensity": 0, "raman_active": false, "kinetic_energy": "O 84%, Mg 16%", "motion": "stretches Mg–O"}, {"frequency_cm-1": 448, "symmetry": "Ag", "relative_intensity": null, "raman_active": true, "kinetic_energy": "O 99%"}, {"frequency_cm-1": 450, "symmetry": "B3u (∥ a)", "relative_intensity": 0, "raman_active": false, "kinetic_energy": "O 91%"}, {"frequency_cm-1": 450, "symmetry": "Ag", "relative_intensity": null, "raman_active": true, "kinetic_energy": "O 100%"}, {"frequency_cm-1": 452, "symmetry": "B2u (∥ b)", "relative_intensity": 0, "raman_active": false, "kinetic_energy": "O 86%", "motion": "stretches Mg–O"}, {"frequency_cm-1": 453, "symmetry": "B1u (∥ c)", "relative_intensity": 0, "raman_active": false, "kinetic_energy": "O 89%", "motion": "stretches Mg–O"}, {"frequency_cm-1": 456, "symmetry": "B1g", "relative_intensity": null, "raman_active": true, "kinetic_energy": "O 88%", "motion": "stretches Mg–O"}, {"frequency_cm-1": 456, "symmetry": "B2g", "relative_intensity": null, "raman_active": true, "kinetic_energy": "O 88%", "motion": "stretches Mg–O"}, {"frequency_cm-1": 461, "symmetry": "Au", "relative_intensity": null, "raman_active": false, "kinetic_energy": "O 91%", "motion": "stretches Mg–O"}, {"frequency_cm-1": 492, "symmetry": "B3u (∥ a)", "relative_intensity": 0, "raman_active": false, "kinetic_energy": "O 97%", "motion": "stretches Mg–O"}, {"frequency_cm-1": 494, "symmetry": "B1u (∥ c)", "relative_intensity": 0, "raman_active": false, "kinetic_energy": "O 97%", "motion": "stretches Mg–O"}, {"frequency_cm-1": 496, "symmetry": "B2u (∥ b)", "relative_intensity": 0, "raman_active": false, "kinetic_energy": "O 97%", "motion": "stretches Mg–O"}, {"frequency_cm-1": 497, "symmetry": "B3u (∥ a)", "relative_intensity": 0, "raman_active": false, "kinetic_energy": "O 98%", "motion": "stretches Mg–O"}, {"frequency_cm-1": 500, "symmetry": "B3g", "relative_intensity": null, "raman_active": true, "kinetic_energy": "O 99%", "motion": "stretches Mg–O"}, {"frequency_cm-1": 500, "symmetry": "B1g", "relative_intensity": null, "raman_active": true, "kinetic_energy": "O 99%", "motion": "stretches Mg–O"}, {"frequency_cm-1": 501, "symmetry": "B2g", "relative_intensity": null, "raman_active": true, "kinetic_energy": "O 99%", "motion": "stretches Mg–O"}, {"frequency_cm-1": 502, "symmetry": "B3g", "relative_intensity": null, "raman_active": true, "kinetic_energy": "O 98%", "motion": "stretches Mg–O"}, {"frequency_cm-1": 545, "symmetry": "B2u (∥ b)", "relative_intensity": 0, "raman_active": false, "kinetic_energy": "O 99%"}, {"frequency_cm-1": 548, "symmetry": "B1u (∥ c)", "relative_intensity": 0, "raman_active": false, "kinetic_energy": "O 100%"}, {"frequency_cm-1": 548, "symmetry": "B3u (∥ a)", "relative_intensity": 0, "raman_active": false, "kinetic_energy": "O 100%"}, {"frequency_cm-1": 566, "symmetry": "B1u (∥ c)", "relative_intensity": 0, "raman_active": false, "kinetic_energy": "O 84%", "motion": "stretches Mg–O"}, {"frequency_cm-1": 578, "symmetry": "B2u (∥ b)", "relative_intensity": 0, "raman_active": false, "kinetic_energy": "O 80%, Mg 18%"}, {"frequency_cm-1": 587, "symmetry": "B3g", "relative_intensity": null, "raman_active": true, "kinetic_energy": "O 70%, Mg 30%"}, {"frequency_cm-1": 596, "symmetry": "Ag", "relative_intensity": null, "raman_active": true, "kinetic_energy": "O 77%, Mg 23%"}, {"frequency_cm-1": 606, "symmetry": "B2u (∥ b)", "relative_intensity": 0, "raman_active": false, "kinetic_energy": "O 73%, Mg 25%"}, {"frequency_cm-1": 613, "symmetry": "B1u (∥ c)", "relative_intensity": 0, "raman_active": false, "kinetic_energy": "O 70%, Mg 29%"}, {"frequency_cm-1": 626, "symmetry": "Ag", "relative_intensity": null, "raman_active": true, "kinetic_energy": "O 71%, Mg 29%"}, {"frequency_cm-1": 629, "symmetry": "Ag", "relative_intensity": null, "raman_active": true, "kinetic_energy": "O 72%, Mg 28%"}]}, "ground_state": {"method": "r²SCAN+U", "program": "dft", "energy_above_hull_meV_per_atom": 6, "magnetic_order": "antiferromagnetic"}, "notes_on_the_results": {"notes": ["Those differ slightly, which adds to the error of any difference between the runs, and can by itself fail a check.", "The field's k-mesh was a little too coarse. So HSE06's response is corrected by half of the change that PBEsol+U shows from that mesh to a converged one, since HSE06's electronic permittivity changed by about that share in our tests. Uncorrected, the mean electronic permittivity is 3.17. In our tests HSE06's electronic permittivity was 5% below the measured one in MnO, and 7 to 25% below PBEsol+U's in four oxides.", "The second strongest line, at 391 cm⁻¹, is 98% as strong as the strongest, so a small error could make them change places.", "The Born charges, as means over directions and each element's atoms, are 2.00 for Mg, 2.32 for Zn, 1.92 for Ni and −2.01 for O. A line's dipole needn't follow from the mean Born charges, since their principal values run from −2.54 to −1.66 for O."]}, "run_times": {"this_property": ["r²SCAN+U finite-difference Γ-point phonons with their ground state (64 atoms, 3×3×3 k-mesh, spin-polarised): 20 min on 16 vCPUs (AMD EPYC).", "r²SCAN+U single point with Berry-phase polarisation, 49 runs (64 atoms, 3×3×3 k-mesh, spin-polarised): 18 to 86 s each on 16 vCPUs, summing to 37 min.", "HSE06 single point (64 atoms, 6 k-points, spin-polarised): 58 s on 16 vCPUs (AMD EPYC).", "HSE06 DFPT permittivity and Born charges with their ground state (64 atoms, 6 k-points, spin-polarised): 45 min on 32 vCPUs (AMD EPYC).", "PBEsol+U single point, 2 runs (64 atoms, spin-polarised): 13 s (3×3×3 k-mesh) and 57 s (90 k-points) on 16 vCPUs (AMD EPYC).", "PBEsol+U single point with band energies, 2 runs (64 atoms, 90 k-points, spin-polarised): 43 s (bands at 5 k-points) and 94 s (bands at 50 k-points) on 16 vCPUs (AMD EPYC).", "PBEsol+U DFPT permittivity and Born charges with their ground state (64 atoms, 6 k-points, spin-polarised): 5.9 min on 16 vCPUs (AMD EPYC).", "PBEsol+U DFPT permittivity and Born charges with their ground state (64 atoms, 3×3×3 k-mesh, further k-points of its own for the field's response, spin-polarised): 2.6 min on 16 vCPUs (AMD EPYC).", "Together these used 43 vCPU-hours."]}}